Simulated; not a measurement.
{"formula": "ScPaBr6", "space_group": "C2/m", "property": "refractive index and optical absorption", "method": {"name": "r²SCAN+rVV10 by independent particles, moved to HSE06's gap, without excitons, local fields, phonons or spin–orbit coupling", "program": "dft", "known_error": "We have no test on magnets, and in our tests on 54 other crystals with direct gaps over 1.2 eV, it missed the refractive index measured below the gap by 3% on average."}, "notes": ["Spin–orbit coupling, which is left out, splits a partly filled f shell, and may change the gap and this spectrum markedly.", "The onsets share the error of HSE06's gap. We have no test on such magnets, and in our tests on four magnetic dioxides of actinides HSE06 missed the measured gap by 0.3 eV on average.", "The remaining notes are on the crystal's structure and ground state.", "Few compounds of Pa have been made, so a missing competing phase is likelier than usual.", "A partly filled 5f shell has several states in r²SCAN, and a calculation can end in one that is up to 0.1 eV per atom above the lowest, with another gap and another ranking of the magnetic orders.", "r²SCAN puts the filled 5f levels of protactinium too high and the empty ones too low, so the real gap may be much wider than r²SCAN's, as it was by 1.5 to 2 eV in our tests of three dioxides.", "r²SCAN+rVV10 can choose the wrong magnetic order, or give one to a crystal that really has none."], "caution": "Some of these results are doubtful; see the notes after them.", "values": {"refractive_index_at_long_wavelengths": 2.51, "electronic_permittivity": 6.83, "refractive_index_at_589_nm": 1.53, "refractive_index_at_589_nm_by_polarisation": {"at 54° from a": 0.63, "at 35° from c": 1.98, "along b": 1.99}, "birefringence_at_long_wavelengths": 1.568, "birefringence_at_589_nm": 1.357, "abbe_number": null, "onset_of_direct_absorption_at_1_per_μm_eV": 1.11, "onset_above_band_gap_eV": 0.02, "onset_of_direct_absorption_at_10_per_μm_eV": 1.12, "direct_absorption_at_589_nm_per_μm": 10, "efficiency_of_an_ideal_solar_cell_0.5_μm_thick_by_direct_absorption_percent": 31.3}, "structure": {"cell": {"a": 6.799, "b": 11.811, "c": 6.788, "beta": 109.39}, "sites": [["Sc", "2a", 0, 0, 0], ["Pa", "2d", 0, 0.5, 0.5], ["Br", "4i", 0.2469, 0, 0.7591], ["Br", "8j", 0.2334, 0.165, 0.239]], "relaxed_in": "r²SCAN+rVV10", "starting_structure": "a calculated one from the Alexandria database"}, "ground_state": {"method": "r²SCAN+rVV10", "program": "dft", "energy_above_hull_meV_per_atom": 71, "magnetic_order": "antiferromagnetic", "kind_of_order_is_decided_in_this_method": false}, "notes_on_the_results": {"notes": ["Every transition is moved up by 0.76 eV, which makes the least direct gap 1.11 eV, as in HSE06. The band gap in HSE06 is 1.09 eV, and without phonons nothing is absorbed between the two.", "The transition across r²SCAN+rVV10's least direct gap is weak: its Kane energy 2|p|²/m is 0.42 eV, as a mean over polarisations. No transition at that point up to 3.0 eV higher has a mean Kane energy of 1 eV. But absorption is strong just above that gap, so the transition across the least direct gap doesn't describe the edge.", "Some polarisation reaches 1 per μm at 1.11 eV, and at 1.75 eV all of them do, a spread of 0.64 eV. The first polarisation lies at 54° from a and the last along b, 90° apart.", "Up to 8 eV, the mean ε₂, smoothed by 0.1 eV, has peaks of 15 at 1.2 eV, 0.82 at 2.8 eV, 4.4 at 5.5 eV and 4.1 at 7.2 eV.", "Light of 589 nm lies above the direct gap, so the index there is the real part of a complex one, which we haven't tested and which can change fast with the wavelength. The mean index rises by 0.1877 from 656 to 486 nm, for an Abbe number of 2.9, which doesn't count, since the crystal absorbs at or near those wavelengths.", "The mean indices, the absorption, its onsets and the efficiency are from n and k averaged over the three principal polarisations, whose permittivities are the eigenvalues of the complex tensor. The electronic permittivity is the mean of those eigenvalues in the static limit, and so needn't be the mean index squared. At 589 nm the three polarisations have indices of 0.63, 1.98 and 1.99, and coefficients 4πk/λ of 29, 0.82 and 1.3 per μm. The onsets that are given for single polarisations are for linear ones, which needn't be these. Where the polarisations differ much, a real film or powder can be far from their mean, depending on its grains' size and orientation. Strong transitions at lower photon energies push at least one polarisation's ε₁ near or below zero there. Local fields and those transitions' lifetimes would move and weaken that resonance, so the values at this wavelength are only rough.", "Sunlight (AM1.5G) offers 44.4 mA/cm² above the band gap of 1.09 eV, of which a film 500 nm thick on a mirror, with no reflection at its front, absorbs 42.7. With only the radiative loss of a perfect absorber with that gap, a film's efficiency would be 31.3%. That is as uncertain as the absorption near the edge.", "The shift exceeds the gap that it corrects, so the strength of the absorption near the edge is uncertain. Where that absorption is strong, the index is uncertain too, even at long wavelengths. In a magnet one shift for all transitions is crude, and those within an ion's own shell, which colour many such crystals, are missing. Local fields would lower the index and the absorption most for light polarised perpendicular to its layers. In our tests on four layered semiconductors, that index less the one within the layers was 0.2 to 0.6 too high, so a large birefringence may be half the real one, and a small one many times too small or of the wrong sign. With Pa, spin–orbit coupling could lower the edge by anything from almost nothing to about 1.2 eV, and no value from this spectrum is corrected for that. If p, d or f levels of Pa form a band edge, spin–orbit coupling mixes them, which can brighten a weak or forbidden transition, though not one that parity forbids, and can shrink the spread between polarisations. r²SCAN+rVV10 misplaces the f levels of Pa, so the transitions from or to them are unreliable.", "The remaining notes are on the crystal's structure and ground state.", "The ground state's moments on protactinium are the spins alone, without the orbital moments that spin–orbit coupling brings. The real moments on protactinium, and their order, may be quite different, or they may vanish.", "The magnetic order is undecided, since the lowest states are too close to rank with confidence.", "The gap depends on the order: in r²SCAN+rVV10 and on the same k-points, another state, with a net moment of 2.0 μB per formula unit, has a gap that is 0.11 eV narrower."]}, "run_times": {"this_property": ["HSE06 single point with band energies (16 atoms, 20 k-points, bands at 8 k-points, spin-polarised): 6.5 min on 16 vCPUs (AMD EPYC).", "HSE06 single point with band energies (16 atoms, 20 k-points, bands at 8 k-points, spin-polarised): 43 min on 32 vCPUs (Intel Xeon).", "PBEsol+U single point, 2 runs (16 atoms, 6 k-points, spin-polarised): 12 to 47 s each on 4 vCPUs (Intel Xeon).", "PBEsol+U search for the lowest filling of the orbitals (16 atoms, 6 k-points, spin-polarised, light settings): 2.5 min on 4 vCPUs (Intel Xeon).", "r²SCAN+rVV10 single point with independent-particle optics, 2 runs (16 atoms, 90 k-points, spin-polarised): 47 s (1 k-point for the optics, 56 empty bands) and 24 min (123 empty bands, k·p interpolation between the k-points) on 16 vCPUs (Intel Xeon).", "Together these used 32 vCPU-hours."]}}